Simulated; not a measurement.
{"formula": "Na4AgF5", "space_group": "Immm", "property": "point defect", "of": {"defect": "Na on Ag's site"}, "method": {"name": "r²SCAN supercell at one k-point, searched from several starting structures in PBEsol, corrected for its size, and set against HSE06's band edges", "program": "VASP 6.6.1, with our DFT code for the band edges and the permittivity, and pydefect 0.10.1 for the correction"}, "notes": ["Charges from +2 to −2 were calculated, in a supercell of 60 atoms whose images lie 9.8 Å apart. There, at one mean-value k-point, away from Γ, VASP relaxed 16 defect structures with PBEsol, and then, with r²SCAN, the best at each charge that the defect held. A relaxation stops, often at its first step in the second functional, once it is predicted to gain under 4 meV more in the first or 8 meV in the second, and that gain is counted. One that runs out of steps may have up to 50 meV left. The size correction (after Kumagai and Oba) uses a static permittivity of 5.4 to 6.7 by axis.", "F₂ is taken as no richer than at 1000 K and 1 bar, and all else is at 0 K.", "An electron that might trap itself beside it wasn't sought. Only the nearest neighbours are listed, so longer bonds may be left out. HSE06 often makes so wide a gap too narrow, by a few tenths of an eV or, in the widest, by over 2 eV, so levels may lie further from one edge or both than is given, and one just inside the true gap may be missed. The edges' error also passes into the formation energies of charged states, and of those with a shallow or localised carrier.", "The remaining notes are on the crystal's structure and ground state.", "r²SCAN puts Cu's and Ag's filled d levels too high, so such a compound's gap is typically 1 to 2 eV too narrow, and can close."], "caution": "Some of these results are doubtful; see the notes after them.", "structure": {"cell": {"a": 3.266, "b": 4.675, "c": 16.746}, "sites": [["Na", "4i", 0, 0, 0.2043], ["Na", "4i", 0, 0, 0.3977], ["Ag", "2a", 0, 0, 0], ["F", "2d", 0.5, 0, 0.5], ["F", "4j", 0.5, 0, 0.1116], ["F", "4j", 0.5, 0, 0.3012]], "relaxed_in": "r²SCAN", "starting_structure": "a calculated one, made by putting other elements into a structure from the Materials Project or the Crystallography Open Database and relaxing it with the learned potential PET-OMat"}, "values": {"host_band_gap_eV": 3.68, "stable_charges": [0], "transition_levels": [], "formation_energy_with_fermi_level_at_valence_band_top_eV": {"0": -0.15}, "formation_energy_with_fermi_level_in_mid_gap_eV": -0.15, "growth_for_these_energies": {"favours_the_defect": "most", "chemical_potentials_from_elements_at_0_K_eV": {"Na": -3.97, "Ag": -0.39}, "in_equilibrium_with": ["the phases into which the crystal would decompose, in its place", "solid NaF from the Materials Project", "solid NaAgF₂ (structure by analogy)"]}}, "ground_state": {"method": "r²SCAN", "program": "our DFT code", "energy_above_hull_meV_per_atom": 15, "magnetic_order": "none"}, "notes_on_the_results": {"notes": ["Its formation energy is below zero at every Fermi level, so either the crystal takes up this defect in bulk, or a competing phase that would limit it isn't listed.", "Aligned by the mean electrostatic potential, HSE06's valence-band top lies 1.03 eV below r²SCAN's, and its conduction-band bottom 0.46 eV above r²SCAN's, whose gap is 2.19 eV with the supercell's settings. Unless it is said below, a deep level stays put while those edges move, so its depth changes by that edge's shift.", "At a charge of 0, it has 6 F at 2.25 to 2.36 Å, where Ag had 6 F at 2.34 to 2.48 Å. At a charge of +1 the defect has the localised hole. 78% of its orbital is on one Ag. The Ag's 6 bonds to F, of 2.36 to 2.48 Å, shorten by between 0.03 and 0.30 Å.", "These energies put the crystal 15 meV per atom above its competing phases of other formulas, which is within the functional's error, so it is taken as level with them, which narrows the chemical potentials' range or fixes them.", "The following capture's numbers are only for information, and aren't settled, since the energy of one of its two charges isn't. At a charge of +1 the defect can capture an electron from the conduction-band bottom, which frees 2.43 eV. The atoms then move, by 3.3 amu^½ Å in mass-weighted distance, and give 1.70 eV to phonons, so the emission peaks at 0.73 eV. Of that relaxation, 0.59 eV is the correction for the cell's size, mostly for the ions' polarisation beyond it. The motion and its forces are only those within the cell. By the forces that set off that motion, the phonons' mean energy is 45 meV, and so the Huang–Rhys factor is 38. That makes the band 0.65 eV wide at half its height in the cold, and 0.78 eV at 300 K. The two states' parabolas cross 0.08 eV up, which is the classical barrier to capture without light. Any error in HSE06's gap passes into these energies.", "A hole traps itself beside it by 1.25 eV, and in the perfect crystal by 1.19 eV, so the defect hardly binds it, and the energy and levels at a charge of +1 aren't counted.", "These numbers aren't settled, and are only for information. With the Fermi level at the valence-band top, the formation energy came out at −1.39 eV at a charge of +1. A localised carrier's energy is from an orbital of the distorted cell without it, and moves with its band edge from r²SCAN to HSE06. Counted from the valence-band top, the runs put the level (+1/0) at 1.25 eV.", "With the Fermi level at the valence-band top, the formation energy is 8.78 eV at a charge of −2. By these runs that charge is never stable, and in a larger cell the defect may not keep it."], "on_the_method": {"known_error": "This sort of defect wasn't checked systematically, but donors' levels deeper than 0.1 eV were 0.4 eV from measured ones on average, and anion vacancies' 0.6 eV; formation energies were 0.5 eV off for Schottky and Frenkel pairs, nearly all in halides, and a like calculation of neutral oxygen vacancies was 0.8 eV off."}}, "run_times": {"this_property": ["Our DFT code, r²SCAN single point (10 atoms, 80 k-points): 6 s on 4 vCPUs (Intel Xeon).", "Our DFT code, HSE06 single point with band energies (10 atoms, 100 k-points, bands at 1 k-point): 17 s on 16 vCPUs (AMD EPYC).", "Our DFT code, r²SCAN single point with band energies (10 atoms, 200 k-points, bands at 4 k-points): 12 s on 4 vCPUs (Intel Xeon).", "Our DFT code, r²SCAN DFPT Γ-point phonons, permittivity and Born charges with their ground state (10 atoms, 80 k-points, further k-points of its own for the field's response): 33 s on 16 vCPUs (Intel Xeon).", "pydefect, finite-size charge corrections, 19 runs: 2 to 5 s each on 4 vCPUs (AMD EPYC), summing to 44 s.", "Its runs, timed or not, include those on the perfect crystal, and any on an element, but not those behind its hull of competing phases."]}}